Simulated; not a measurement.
{"formula": "BiSbS3", "space_group": "C2/m", "property": "phonon spectrum", "method": {"name": "harmonic phonons by finite displacements in r²SCAN+rVV10", "program": "Our DFT code for the forces and phonopy 4.13 for the interpolation, with our own scripts for the force constants and sums", "known_error": "In our tests of r²SCAN, 11 of 136 crystals with a measured structure had an imaginary mode, and in 7 crystals whose lowest mode was at 20i to 73i cm⁻¹, VASP's lay within 9 cm⁻¹ of it."}, "notes": ["The LO–TO splitting is from Born charges and ε∞ found by perturbation theory in our DFT code with r²SCAN.", "The optical frequencies at Γ are without the shift of the longitudinal modes.", "The zone's boundary is listed only where a wave doubles the cell.", "A negative frequency is an imaginary one.", "Wavevectors q are in the reciprocal axes of the conventional cell.", "The vibrations are calculated without spin–orbit coupling, which can shift them with such heavy atoms.", "The remaining notes are on the crystal's structure and ground state.", "Without spin–orbit coupling, a narrow gap in r²SCAN+rVV10 of a compound of Sb, Te, Hg or Tl can be too wide as well as too narrow."], "caution": "Some of these results are doubtful; see the notes after them.", "structure": {"cell": {"a": 17.034, "b": 3.859, "c": 7.879, "beta": 99.75}, "sites": [["Bi", "4i", 0.2234, 0, 0.2393], ["Sb", "4i", 0.4461, 0, 0.3], ["S", "4i", 0.0275, 0, 0.2209], ["S", "4i", 0.1825, 0, 0.5975], ["S", "4i", 0.3396, 0, 0.0383]], "relaxed_in": "r²SCAN+rVV10", "starting_structure": "a calculated one from the Alexandria database"}, "values": {"has_imaginary_modes": null, "highest_frequency_cm-1": 324, "optical_frequencies_at_gamma_cm-1": [28, 38, 39, 42, 54, 64, 91, 102, 116, 119, 147, 150, 157, 165, 190, 194, 201, 206, 222, 223, 223, 233, 244, 298, 303, 310, 314], "highest_longitudinal_frequency_at_gamma_cm-1": 324, "frequencies_at_zone_boundary_cm-1": {"q = (1, 0, 0)": [-7, 24, 32, 36, 39, 48, 51, 55, 69, 89, 101, 107, 120, 134, 146, 166, 168, 185, 192, 202, 204, 224, 227, 233, 247, 270, 298, 308, 315, 323], "q = (1, 0, 1/2)": [18, 31, 33, 41, 46, 48, 51, 59, 70, 72, 105, 121, 122, 144, 150, 164, 177, 178, 194, 208, 219, 220, 227, 232, 240, 253, 288, 305, 316, 323], "q = (0, 0, 1/2)": [21, 28, 32, 35, 45, 47, 54, 54, 64, 78, 101, 111, 138, 139, 150, 164, 181, 185, 198, 206, 220, 221, 224, 230, 244, 253, 302, 304, 316, 320], "q = (1/2, 1/2, 1/2)": [36, 36, 51, 51, 73, 80, 83, 83, 87, 111, 113, 121, 133, 141, 161, 167, 183, 190, 194, 204, 217, 220, 244, 247, 254, 260, 267, 270, 290, 303], "q = (1/2, 1/2, 0)": [39, 40, 51, 53, 72, 76, 84, 85, 94, 108, 117, 118, 129, 140, 162, 165, 186, 191, 206, 208, 220, 221, 238, 243, 250, 256, 263, 274, 291, 305]}, "dispersion_cm-1": {"(ζ, 0, 0)": {"ζ = 0": [0, 0, 0, 28, 38, 40, 42, 54, 64, 93, 102, 116, 121, 147, 150, 157, 165, 190, 194, 201, 206, 222, 223, 233, 244, 271, 301, 303, 314, 321], "ζ = 1/2*": [1, 17, 29, 30, 37, 39, 47, 54, 67, 93, 102, 109, 122, 139, 148, 164, 166, 187, 193, 202, 205, 224, 225, 233, 245, 270, 299, 306, 315, 322], "ζ = 1": [-7, 24, 32, 36, 39, 48, 51, 55, 69, 89, 101, 107, 120, 134, 146, 166, 168, 185, 192, 202, 204, 224, 227, 233, 247, 270, 298, 308, 315, 323]}, "(0, ζ, 0)": {"ζ = 0": [0, 0, 0, 28, 39, 41, 42, 54, 64, 91, 102, 116, 119, 147, 157, 165, 166, 194, 201, 206, 219, 223, 223, 233, 244, 288, 298, 303, 310, 314], "ζ = 1/6*": [-28, 14, 38, 41, 53, 64, 67, 70, 74, 95, 100, 116, 117, 144, 151, 170, 180, 197, 200, 211, 215, 232, 234, 234, 240, 278, 289, 296, 297, 308], "ζ = 1/2*": [38, 41, 51, 53, 71, 80, 83, 85, 92, 109, 116, 119, 129, 141, 162, 165, 184, 194, 204, 209, 221, 221, 236, 244, 252, 255, 263, 274, 291, 305], "ζ = 1": [-7, 24, 32, 36, 39, 48, 51, 55, 69, 89, 101, 107, 120, 134, 146, 166, 168, 185, 192, 202, 204, 224, 227, 233, 247, 270, 298, 308, 315, 323]}, "(0, 0, ζ)": {"ζ = 0": [0, 0, 0, 28, 38, 42, 54, 55, 64, 102, 104, 116, 121, 147, 150, 165, 180, 190, 194, 201, 208, 222, 223, 233, 244, 257, 303, 309, 314, 322], "ζ = 1/4*": [16, 19, 28, 35, 39, 40, 52, 54, 61, 94, 100, 116, 127, 145, 150, 165, 180, 187, 196, 207, 210, 223, 223, 232, 243, 256, 303, 306, 315, 321], "ζ = 1/2": [21, 28, 32, 35, 45, 47, 54, 54, 64, 78, 101, 111, 138, 139, 150, 164, 181, 185, 198, 206, 220, 221, 224, 230, 244, 253, 302, 304, 316, 320]}}, "density_of_states": {"bin_width_cm-1": 20, "percent_of_modes": [1, 6, 10, 8, 6, 8, 3, 6, 4, 8, 7, 9, 7, 4, 5, 5, 0], "percent_imaginary": 0.4}, "mean_frequency_cm-1": null, "zero_point_energy_meV_per_atom": null, "vibrational_entropy_J_per_K_mol_atoms": null, "isochoric_heat_capacity_J_per_K_mol_atoms": null}, "ground_state": {"method": "r²SCAN+rVV10", "program": "our DFT code", "energy_above_hull_meV_per_atom": 89, "magnetic_order": "none"}, "notes_on_the_results": {"notes": ["The force constants are from frozen waves at 6 distinct wavevectors, on a superlattice that is at least 7 Å across. One more wave was calculated, where the interpolation was imaginary.", "It isn't settled whether any mode is imaginary. The lowest calculated mode is 7i cm⁻¹ at the zone-boundary point q = (1, 0, 0). That mode's stiffness is within the calculation's noise of zero. It has 44% of its kinetic energy on Sb, 34% on Bi and 22% on S, and moves the atoms mostly along b. Sb moves furthest.", "The sums over the modes don't count as values, since they need every mode to be real, which is in doubt. With every imaginary mode, which is 0.4% of all, taken as a real one of the same size, the sums over the zone give a mean frequency of 159 cm⁻¹, a zero-point energy of 29.7 meV per atom, and at 298 K an entropy of 37.6 and a heat capacity of 23.4 J/(K·mol of atoms).", "The dispersion's lines are in the reciprocal axes of the conventional cell, and run from Γ up to the wave that doubles the primitive cell. A point with * is interpolated, which is least sure for the lowest branches, and can make a real mode imaginary. At ζ = 0 the longitudinal modes have their shift for that direction. On a superlattice under 10 Å across, a low mode with * can be off by half or more, as one was in our test of HfVGe. A mode with * that lies below the lowest calculated one may be the interpolation's own error. Here the interpolation may well make the lowest modes too soft.", "The remaining notes are on the crystal's structure and ground state.", "Another structure of this formula, one from the Materials Project in space group Pnma, lies 87 meV per atom below the crystal."]}, "run_times": {"this_property": ["Our DFT code, r²SCAN+rVV10 single point, 99 runs: from 11 s (10 atoms, 256 k-points) to 3.2 min (60 atoms, 40 k-points) on 16 vCPUs (AMD EPYC), summing to 82 min.", "Our DFT code, r²SCAN DFPT permittivity and Born charges with their ground state (10 atoms, 96 k-points, further k-points of its own for the field's response): 42 s on 16 vCPUs (AMD EPYC).", "phonopy, phonon spectrum and thermal properties from given force constants (10 atoms): 3 s on 4 vCPUs (Intel Xeon).", "phonopy, phonon density of states from given force constants (10 atoms): 2 s on 4 vCPUs (Intel Xeon).", "phonopy, phonon dispersion from given force constants (10 atoms): 1 s on 4 vCPUs (Intel Xeon).", "Together these used 22 vCPU-hours."]}}